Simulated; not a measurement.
{"formula": "Ba2PbO4", "space_group": "I4/mmm", "property": "electric field gradients and quadrupole couplings", "method": {"name": "r²SCAN", "program": "dft", "known_error": "In our tests on 74 crystals, 83 quadrupole couplings of various elements lay typically 10% from the measured ones, and within 25% four times in five, though small ones can be far off."}, "notes": ["The gradients are for atoms at rest. Vzz is the tensor's principal value of largest size. A coupling is the size of eQVzz/h, for the isotope's tabulated quadrupole moment Q (Stone, IAEA, INDC(NDS)-0833, 2021). A site's number counts its element's sites in the structure's order.", "Spin–orbit coupling is left out, which can move the gradients at and beside Pb. In our tests it moved some heavy elements' by next to nothing, and Bi's in Bi₂Se₃ by over half.", "We haven't compared a gradient at Pb with measurement, so the known error doesn't cover it.", "The remaining notes are on the crystal's structure and ground state.", "The gap in r²SCAN is typically 20 to 30% too narrow, by our tests."], "caution": "The crystal's structure or ground state is in some doubt; see the notes after the results.", "structure": {"cell": {"a": 4.328, "c": 13.273}, "sites": [["Ba", "4e", 0, 0, 0.3555], ["Pb", "2a", 0, 0, 0], ["O", "4c", 0, 0.5, 0], ["O", "4e", 0, 0, 0.1625]], "relaxed_in": "r²SCAN", "starting_structure": "a measured one from the Crystallography Open Database"}, "values": {"sites": {"Ba": {"Vzz_1e21_V_per_m2": -7.79, "asymmetry": 0.0, "isotope": "137Ba", "quadrupole_coupling_size_MHz": 44.5, "highest_NQR_line_MHz": 22.2}, "Pb": {"Vzz_1e21_V_per_m2": -15.9, "asymmetry": 0.0}, "O1": {"Vzz_1e21_V_per_m2": 10.6, "asymmetry": 0.11, "Vzz_axis": "at right angles to c (towards a neighbouring Pb)", "isotope": "17O", "quadrupole_coupling_size_MHz": 6.57, "highest_NQR_line_MHz": 1.97}, "O2": {"Vzz_1e21_V_per_m2": 7.88, "asymmetry": 0.0, "Vzz_axis": "along c (towards a neighbouring Pb)", "isotope": "17O", "quadrupole_coupling_size_MHz": 4.88, "highest_NQR_line_MHz": 1.46}}}, "ground_state": {"method": "r²SCAN", "program": "dft", "energy_above_hull_meV_per_atom": 0, "magnetic_order": "none"}, "notes_on_the_results": {"notes": ["By Löwdin's projections, O1's p orbital along the axis of Vzz holds 1.49 electrons, and the two across it 1.76 each on average; O2's p orbital along the axis of Vzz holds 1.50 electrons, and the two across it 1.74 each on average. These counts move charge from anions to cations, so they compare only between sites with like neighbours, and to about 0.03 electron. In our tests such counts followed large changes of a gradient, but not always those of about 10%.", "The remaining notes are on the crystal's structure and ground state.", "Learned potentials relaxed some other structures of this formula and put them higher, and DFT didn't calculate them, so one may still be lower."]}, "run_times": {"this_property": ["r²SCAN single point with electric field gradients (7 atoms, 288 k-points): 4 s on 4 vCPUs (AMD EPYC).", "r²SCAN single point (7 atoms, 288 k-points): 6 s on 4 vCPUs (Intel Xeon).", "Together these used 40 vCPU-seconds."]}}